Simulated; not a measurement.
{"formula": "CeU4O10", "space_group": "I4/mmm", "property": "magnetic ground state among collinear orders", "method": {"name": "r²SCAN+U (U = 1 eV on Ce and 1 eV on uranium)", "program": "dft", "known_error": "On oxides and halides of Ce and uranium we have tested it on only two measured magnets, which are too few to give its error."}, "notes": ["The moments are spins alone, and a site's is that within a sphere whose radius is about 0.4 of its atom's shortest bond.", "A label such as U1 counts that element's sites, in the structure's order.", "The values with spin–orbit coupling rest on a further run, with no atom moved and the spins started along c. All the others leave it out. A small change in an actinide's spin doesn't show that the coupling matters little.", "The polarisation is averaged over about 0.1 eV.", "The moments on uranium are the spins alone, without the orbital moment, which opposes the spin and is usually as large or larger. The real moments on uranium, and their order, may be quite different, or they may vanish."], "caution": "Some of these results are doubtful; see the notes after them.", "values": {"magnetic_order": "ferromagnetic", "kind_of_order_is_decided_in_this_method": false, "net_moment_μB_per_formula_unit": 8.0, "magnetisation_T": 0.46, "site_moments_μB": {"Ce": 0.54, "U1": [1.66, 1.62], "U2": [1.63, 1.6], "O1": -0.03, "O2": -0.04, "O3": -0.03}, "spin_polarisation_at_fermi_level_percent": 100, "whole_band_gap_of_the_insulating_spin_eV": 3.99, "with_spin_orbit": {"sizes_of_spin_moments_μB": {"Ce": 0.54, "U": 1.5}, "net_spin_moment_μB_per_formula_unit": 7.47}, "without_it_on_the_same_k_points": {"sizes_of_spin_moments_μB": {"Ce": 0.54, "U": 1.63}, "net_spin_moment_μB_per_formula_unit": 8.0}, "list_of_orders": [{"order": "parallel spins", "energy_meV_per_magnetic_atom": 0}, {"order": "spins opposed in none of the U2–U2 pairs at 3.87 Å, none of the U1–U1 pairs at 3.87 Å, none of the U1–U2 pairs at 3.88 Å, all of the U2–U2 pairs at 5.41 Å and half of the Ce–U2 pairs at 3.85 Å", "energy_meV_per_magnetic_atom": 2.3}, {"order": "spins opposed in none of the U2–U2 pairs at 3.87 Å, half of the U1–U1 pairs at 3.87 Å, none of the U1–U2 pairs at 3.88 Å, none of the U2–U2 pairs at 5.41 Å and none of the Ce–U2 pairs at 3.85 Å", "energy_meV_per_magnetic_atom": 5.4}, {"order": "spins opposed in all of the U2–U2 pairs at 3.87 Å, 3/4 of the U1–U1 pairs at 3.87 Å, half of the U1–U2 pairs at 3.88 Å, none of the U2–U2 pairs at 5.41 Å and half of the Ce–U2 pairs at 3.85 Å (0.4 μB on Ce)", "energy_meV_per_magnetic_atom": 38}]}, "structure": {"cell": {"a": 3.868, "c": 27.326}, "sites": [["Ce", "2a", 0, 0, 0], ["U", "4e", 0, 0, 0.1997], ["U", "4e", 0, 0, 0.401], ["O", "4d", 0, 0.5, 0.25], ["O", "8g", 0, 0.5, 0.0522], ["O", "8g", 0, 0.5, 0.151]], "relaxed_in": "r²SCAN+U (U = 1 eV on Ce and 1 eV on uranium)", "starting_structure": "a guess, made by putting other elements into another crystal's structure, and relaxing or resizing it with learned potentials"}, "ground_state": {"method": "r²SCAN+U", "program": "dft", "energy_above_hull_meV_per_atom": 18}, "notes_on_the_results": {"notes": ["A like structure relaxes to a lower minimum, which may have another magnetic order, so the kind of order isn't decided.", "By their coarse meshes of k-points, the list's energies can be several meV off.", "Another structure of this formula, one built by analogy with a form of CeTh₄O₁₀, in space group C2, which starts out like the crystal and relaxes to a lower minimum, lies 10 meV per atom below the crystal.", "The magnetic order is undecided, since the lowest states are too close to rank with confidence. One of them has opposed spins and no net moment, and the values are for another.", "This is the lowest state found from 23 collinear starts. The list's distances and energies, per Ce or U atom, are from rougher runs with fewer k-points, on the structure relaxed from parallel spins. With the two compared states relaxed and with the full k-points, the best other state lies 2.3 meV per Ce or U atom higher. The list leaves out further states, from +7.7 up.", "An order of the f orbitals strains the crystal by up to 0.3% and shifts atoms by up to 0.01 Å, which is averaged out in the structure that is given.", "The electrons with a U may settle in several states, and this is the lowest that a search found in this cell. The orbitals with a U have less symmetry than the starting structure, and the atoms were free to follow. The moment on Ce is the spin alone, without the orbital moment, which opposes the spin and is usually larger.", "It is a half-metal, with its gap in the minority spin.", "The crystal comes out as a metal with its U, which suits insulators: a U favours moments, and an order of charges or orbitals that would open a gap can be missed."]}}